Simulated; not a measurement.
{"title": "SiH₂I₂(g) → SiH₂I* + I*, at the two atoms of one dimer (bare Si and bare Si) on otherwise H-covered Si(001)-2×1", "sort": "dissociative adsorption", "process": "epitaxy on Si from the vapour, or its doping, pretreatment or contamination", "equation": "SiH₂I₂(g) → SiH₂I* + I*", "surface": "H-covered Si(001)-2×1: rows of dimers, eight to a cell. Each dangling bond bears H, except at the reacting site. The site is the two atoms of one dimer (Si and Si), which are bare. What it costs to uncover a site isn't counted. In the equation, * marks a group on the surface.", "molecules": ["diiodosilane"], "series": [{"series": "dissociative adsorption, as the reaction changes (crystal: Si; face: (001)-2×1; cover of the other sites: H; at the two atoms of one dimer (bare Si and bare Si))", "what_changes": "the reaction", "here": "SiH₂I₂(g) → SiH₂I* + I*"}, {"series": "dissociative adsorption, as the crystal changes (reaction: SiH₂I₂(g) → SiH₂I* + I*; face: (001)-2×1; cover of the other sites: H; site: the two atoms of one dimer)", "what_changes": "the crystal", "here": "Si, at the two atoms of one dimer (bare Si and bare Si)"}, {"series": "dissociative adsorption, as the face changes (reaction: SiH₂I₂(g) → SiH₂I* + I*; crystal: Si; cover of the other sites: H)", "what_changes": "the face", "here": "(001)-2×1, at the two atoms of one dimer (bare Si and bare Si)"}, {"series": "dissociative adsorption, as the cover of the other sites changes (reaction: SiH₂I₂(g) → SiH₂I* + I*; crystal: Si; face: (001)-2×1; at the two atoms of one dimer (bare Si and bare Si))", "what_changes": "the cover of the other sites", "here": "H"}, {"series": "dissociative adsorption, as the site changes (reaction: SiH₂I₂(g) → SiH₂I* + I*; crystal: Si; face: (001)-2×1; cover of the other sites: H)", "what_changes": "the site", "here": "at the two atoms of one dimer (bare Si and bare Si)"}], "method": {"slab": "The slab has 7 atomic layers, and was built at the bulk's r²SCAN+rVV10 lattice constants. Its lowest two layers are held, as is the underside's ending of H. The top's reconstruction and cover were chosen, and weren't tested against others. For this record DFT relaxed all but the 64 held atoms of the slab's 158 (Si₁₁₂H₄₆), in a periodic cell of 15.37 by 15.37 Å at 90° (2.36 nm²) that is 27.5 Å high.", "dft": "Plane-wave PAW DFT in our DFT code, with a cutoff of 510 eV (around which the plane waves fade out), the single k-point (0.25, 0.25), Gaussian smearing of 0.02 eV and a dipole correction. Each gas is one molecule in a box, at the same cutoff. Structures were converged on r²SCAN+rVV10's own forces, to 0.03 eV/Å unless a doubt says otherwise, by our optimiser, in which a learned potential only chooses the next point. Each energy is then a single point with a search for lower electronic states, magnetic ones included. The values in HSE06-D3(BJ), rev-vdW-DF2 and RPBE are such single points on r²SCAN+rVV10's structures, and not those methods' own minima or saddles. RPBE has no dispersion term, so can put a state that dispersion binds, as it does a large adsorbed molecule, far too high.", "search": "Paths were searched with the potential PET-MAD (PET-MAD-S 1.6, learned from r²SCAN without spin), with D3(BJ) added. From 2 choices of reacting atoms it relaxed 112 poses with the bonds half made, tried to climb from 19 of them to saddles, and drove the bonds from 10 other starts, and found 10 paths, repeats included. One of the lowest paths was then tried in DFT. A lower path, or another reaction altogether, may exist. Any barrier between the gas and the path's start wasn't searched for in DFT.", "clusters": "A value “on a cluster” is the slab's in HSE06-D3(BJ), plus the named method's less HSE06-D3(BJ)'s on H14I2Si10, which is cut from each structure around the reacting atoms, with H on its 12 cut bonds. A gas is its own cluster. Those runs are our DFT code's, all-electron and scalar-relativistic, with the functionals in x2c-TZVPPall with added diffuse functions, and with no counterpoise correction. Whatever the cluster leaves out, such as most of a molecule's binding by dispersion, stays the hybrid's. As a test of the cut, the change from r²SCAN+rVV10 to HSE06-D3(BJ) in the reaction energy differs by 0.14 eV between cluster and slab, or 5% of that value.", "zero_point_terms": "They are harmonic, from the vibrations of 11 atoms at and around the reacting bonds, with all the others held. Each is for r²SCAN+rVV10's own states, and needn't suit a method whose value is between others."}, "known_errors": ["This sort of step missed our check against measurements. Against 3 measured activation energies of hydrides' and HCl's sticking on Si(001) and Ge(001), with zero-point terms added and the lowest of our mechanisms for each, r²SCAN+rVV10 was off by 0.33 eV on average (98% of their mean size), and too low in each. On the same structures the error was 0.26 eV (77%) in HSE06-D3(BJ), 0.21 eV (62%) in rev-vdW-DF2, 0.19 eV (57%) in RPBE. An apparent activation energy of sticking is only a rough measure of the saddle's energy from the gas.", "In 94 random steps of this kind, a second search with two to four times the tries found a path more than 0.1 eV lower, or one with no barrier, in 6, where barriers averaged 1.0 eV. Six slower ones hadn't ended, and neither search can find a mechanism that wasn't among its routes.", "On our structures, mostly of non-metals, VASP's single points repeated 133 of r²SCAN+rVV10's barriers to 0.008 eV on average (1% of their mean size), and 159 reaction energies to 0.012 eV (1%). A finer k-mesh moved such values by under 0.01 eV on average (under 1%), and by 0.17 eV at most.", "Energies are electronic ones, extrapolated to no smearing, with no zero-point, thermal or entropy terms and no spin–orbit coupling. They hold for this slab and coverage, and the slab's size wasn't varied for this case."], "reacting_bonds": {"site_and_mechanism": "SiH₂I goes to a surface Si atom and I to the other", "bonds_to_form": ["Si159–Si11", "I160–Si12"], "bonds_to_break": ["Si159–I160"]}, "outcome": "No barrier was found along this path. DFT followed it downhill to the reacted state. It starts 0.28 eV below the reactants apart, with the gas's nearest atom 3.1 Å from one of the surface's. That took a rough scan of the bonds' lengths out of a shallow minimum, which rose by no more than 0.01 eV. The gas can also stay whole, as the adsorbed complex, and the barrier from that is unknown.", "values": [{"quantity": "barrier from the path's start to its end", "definition": "No saddle was found, in r²SCAN+rVV10. The other methods didn't test that.", "eV": {"r²SCAN+rVV10": 0.0}}, {"quantity": "adsorption energy", "definition": "The energy of the adsorbed complex less that of the reactants apart. It's negative where the gas binds. In that state Si12–I160 formed already, though none of the step's bonds has parted. Only places near the reacting sites were searched.", "eV": {"r²SCAN+rVV10": -0.66, "HSE06-D3(BJ)": -0.91, "rev-vdW-DF2": -0.65, "RPBE": 0.0, "ωB97M-V on a cluster": -0.81}, "agreement": "The slab's 3 methods with dispersion agree on the sign, and span 0.26 eV, or 39% of r²SCAN+rVV10's value.", "zero_point_term_to_add_eV": {"r²SCAN+rVV10": 0.01}}, {"quantity": "reaction energy", "definition": "The energy of the path's end less that of the reactants apart. It's negative where the step releases energy. The product is the minimum in which this path ends, and may not be the lowest.", "eV": {"r²SCAN+rVV10": -2.77, "HSE06-D3(BJ)": -3.06, "rev-vdW-DF2": -2.59, "RPBE": -1.82, "ωB97M-V on a cluster": -2.94}, "agreement": "The slab's 3 methods with dispersion agree on the sign, and span 0.47 eV, or 17% of r²SCAN+rVV10's value. RPBE, without dispersion, has the same sign as r²SCAN+rVV10.", "zero_point_term_to_add_eV": {"r²SCAN+rVV10": 0.03}}], "notes": ["HSE06-D3(BJ)'s values, and those on a cluster that build on them, are less sure, since the program warned of the surface before the step (dispersion reference change)."], "states": {"about": "All of these are r²SCAN+rVV10's, unless a key names another method. An atom's number is its place in the cell, and a bonded neighbour is any atom within about 1.3 times the sum of the covalent radii, which at a saddle can be a mere contact. Energies count from the surface before the step, with any arriving gas far away. Stiff vibrations are the harmonic ones above 1300 cm⁻¹, of the atoms around the reacting bonds alone. Bader's charges are left out where their basins were doubtful, and on a slab with covalent bonds between like atoms, where their signs can mislead. Löwdin's are on another scale, and are too positive by the electrons that their orbitals miss, as their mean shows. A slab's gap and edges are those of the whole thin slab at its k-points, surface states and underside included, so they aren't the material's own. Those points omit Γ, so they can overstate even the slab's gap, and serve only to compare states. Where a molecule has no bound empty level, its LUMO is a state of its box. The dipole is the whole cell's, and is positive where its positive end is on top.", "in_order": [{"state": "the surface before the step", "is": "a minimum", "bonded_neighbours_Å": {"Si11": "Si12 2.30, Si23 2.38, Si27 2.38", "Si12": "Si11 2.30, Si28 2.33, Si24 2.33"}, "loewdin_charges_e": {"Si11": -0.14, "Si12": 0.22, "mean of all atoms": 0.04}, "gap_eV": {"r²SCAN+rVV10": 1.17, "HSE06-D3(BJ)": 1.56}, "band_edges_from_the_vacuum_eV": {"r²SCAN+rVV10": {"highest_filled": -5.15, "lowest_empty": -3.97}, "HSE06-D3(BJ)": {"highest_filled": -5.33, "lowest_empty": -3.77}}, "dipole_e_Å": 0.14}, {"state": "the arriving gas", "is": "a molecule of SiH₂I₂", "lengths_Å": {"Si159–I160": 2.44}, "stiff_vibrations_per_cm": [2246, 2263], "bonded_neighbours_Å": {"Si159": "H162 1.48, H163 1.48, I160 2.44, I161 2.44", "I160": "Si159 2.44"}, "loewdin_charges_e": {"Si159": 0.59, "I160": -0.1, "mean of all atoms": 0.06}, "homo_lumo_gap_eV": {"r²SCAN+rVV10": 4.9, "HSE06-D3(BJ)": 5.47}}, {"state": "the adsorbed complex", "is": "a minimum off the path, the lowest that was found with the gas whole, which may lie at another site", "energy_eV": -0.66, "lengths_Å": {"Si159–I160": 2.51, "I160–Si12": 2.83, "Si159–Si11": 3.54}, "stiff_vibrations_per_cm": [2263, 2305], "bonded_neighbours_Å": {"Si11": "Si12 2.38, Si27 2.39, Si23 2.39", "Si12": "Si28 2.34, Si24 2.34, Si11 2.38, I160 2.83", "Si159": "H162 1.47, H163 1.47, I161 2.44, I160 2.51", "I160": "Si159 2.51, Si12 2.83"}, "loewdin_charges_e": {"Si11": -0.24, "Si12": 0.18, "Si159": 0.58, "I160": 0.12, "mean of all atoms": 0.04}, "gap_eV": {"r²SCAN+rVV10": 1.54, "HSE06-D3(BJ)": 1.96}, "dipole_e_Å": 0.5}, {"state": "the path's start", "is": "no minimum, but the point from which DFT's free relaxation began, as the potential's search placed it", "energy_eV": -0.28, "lengths_Å": {"Si159–Si11": 3.7, "I160–Si12": 4.98, "Si159–I160": 2.44}}, {"state": "the path's end", "is": "a minimum", "energy_eV": -2.77, "lengths_Å": {"Si159–Si11": 2.33, "I160–Si12": 2.48, "Si159–I160": 4.21}, "stiff_vibrations_per_cm": [2194, 2215], "bonded_neighbours_Å": {"Si11": "Si159 2.33, Si27 2.36, Si23 2.36, Si12 2.41", "Si12": "Si28 2.35, Si24 2.35, Si11 2.41, I160 2.48", "Si159": "H163 1.48, H162 1.49, Si11 2.33, I161 2.45", "I160": "Si12 2.48"}, "loewdin_charges_e": {"Si11": 0.0, "Si12": 0.18, "Si159": 0.44, "I160": -0.11, "mean of all atoms": 0.04}, "gap_eV": {"r²SCAN+rVV10": 1.96, "HSE06-D3(BJ)": 2.41}, "dipole_e_Å": -0.04}]}, "structures": {"about": "Positions in Å of the reacting groups and the atoms that hold them, with the vacuum along +z. The slab is periodic in its plane, so two bonded atoms may be printed a cell apart. The minima and saddles are r²SCAN+rVV10's.", "the path's start": "Si11 8.25 7.68 15.18; Si12 10.45 7.69 14.52; Si23 7.80 5.80 13.80; Si24 11.43 5.71 13.76; Si27 7.80 9.58 13.81; Si28 11.43 9.66 13.77; Si159 8.25 6.83 18.78; I160 8.98 9.15 19.05; I161 8.08 5.73 20.97; H162 6.92 6.81 18.16; H163 9.26 6.10 18.00", "the path's end": "Si11 8.41 7.68 14.98; Si12 10.82 7.69 14.93; Si23 7.80 5.76 13.75; Si24 11.43 5.75 13.75; Si27 7.78 9.62 13.79; Si28 11.42 9.63 13.76; Si159 7.60 7.29 17.14; I160 11.79 7.67 17.21; I161 7.73 9.24 18.62; H162 6.18 6.88 17.08; H163 8.39 6.21 17.77"}, "run_times": ["relaxations with the learned potential PET-MAD and D3(BJ) (158 atoms): 36 s on 8 vCPUs (Intel Xeon).", "search for the step's paths with the learned potential PET-MAD and D3(BJ) (163 atoms): 3,037 s on 16 vCPUs (AMD EPYC).", "r²SCAN+rVV10 relaxation in our DFT code, with the learned potential PET-MAD choosing the steps, 4 runs (158 to 163 atoms): 67 to 137 s each on 16 vCPUs (AMD EPYC, Intel Xeon).", "r²SCAN+rVV10 single point in our DFT code, with a search for lower electronic states, 6 runs (158 to 163 atoms): 126 to 484 s each on 16 vCPUs (AMD EPYC, Intel Xeon).", "r²SCAN+rVV10 relaxation of a molecule in our DFT code, with the learned potential PET-MAD choosing the steps (5 atoms): 22 s on 8 vCPUs (AMD EPYC).", "r²SCAN+rVV10 single point of a molecule in our DFT code, with a search for lower electronic states (5 atoms): 25 s on 8 vCPUs (AMD EPYC).", "r²SCAN+rVV10 search for saddles and their ends in our DFT code, with the learned potential PET-MAD choosing the steps (163 atoms): 612 s on 16 vCPUs (AMD EPYC).", "rev-vdW-DF2 single point of a molecule in our DFT code, with a search for lower electronic states (5 atoms): 13 s on 8 vCPUs (AMD EPYC).", "RPBE single point of a molecule in our DFT code, with a search for lower electronic states (5 atoms): 8 s on 8 vCPUs (AMD EPYC).", "HSE06-D3(BJ) single point of a molecule in our DFT code, with a search for lower electronic states (5 atoms): 17 s on 8 vCPUs (AMD EPYC).", "rev-vdW-DF2 single point in our DFT code, with a search for lower electronic states (158 atoms): 67 s on 16 vCPUs (AMD EPYC).", "RPBE single point in our DFT code, with a search for lower electronic states (158 atoms): 57 s on 16 vCPUs (AMD EPYC).", "HSE06-D3(BJ) single point in our DFT code, with a search for lower electronic states (158 atoms): 22 s on one H200.", "rev-vdW-DF2 single points on 2 structures in our DFT code, with a search for lower electronic states (163 atoms): 220 s on 16 vCPUs (Intel Xeon).", "RPBE single points on 2 structures in our DFT code, with a search for lower electronic states (163 atoms): 151 s on 16 vCPUs (AMD EPYC).", "HSE06-D3(BJ) single points on 2 structures in our DFT code, with a search for lower electronic states (163 atoms): 3,161 s on 16 vCPUs (Intel Xeon).", "r²SCAN+rVV10 force constants by finite differences in our DFT code, 3 runs (158 to 163 atoms): 352 to 1,945 s each on 16 vCPUs (AMD EPYC, Intel Xeon).", "r²SCAN+rVV10 force constants by finite differences in our DFT code (5 atoms): 101 s on 8 vCPUs (AMD EPYC).", "single points of a molecule or a capped cluster in HSE06-D3(BJ), ωB97M-V, r²SCAN+rVV10, in a triple-zeta basis, in our DFT code, 4 runs (5 to 26 atoms): 6 to 155 s each on 8 vCPUs (AMD EPYC, Intel Xeon)."]}